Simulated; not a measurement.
{"formula": "Tl2ZrS3", "space_group": "P2_1/m", "property": "large polarons", "method": {"name": "r²SCAN+rVV10, by Fröhlich's model and Feynman's solution of it, from the band masses, the Born charges and the vibrations at Γ, with the response to a field in r²SCAN", "program": "dft", "known_error": "In our tests on six simple semiconductors and halides, the electrons' coupling lay within 20% of the value that follows from measurements in five (listed by Devreese, arXiv:cond-mat/0004497) and was half of it in CuCl (whose measured phonon we took from memory), and holes, edges of d or f bands and compounds of Pb, Bi or Po weren't tested."}, "notes": ["Spin–orbit coupling is left out. Where an edge is made of the levels of Tl, other than s levels, it can change that carrier's mass severalfold, and the other values change with the mass.", "Masses are in electron masses, at the polar phonons' energy from each band edge, and α is the Fröhlich coupling. The model leaves out short-range forces, which can trap a carrier whatever its α.", "Here k is in the reciprocal vectors of the cell that is given.", "The remaining notes are on the crystal's structure and ground state.", "Without spin–orbit coupling, a narrow gap in r²SCAN+rVV10 of a compound of Sb, Te, Hg or Tl can be too wide as well as too narrow."], "caution": "Some of these results are doubtful; see the notes after them.", "structure": {"cell": {"a": 7.897, "b": 3.77, "c": 10.273, "beta": 97.35}, "sites": [["Tl", "2e", 0.0628, 0.25, 0.1609], ["Tl", "2e", 0.7508, 0.25, 0.5032], ["Zr", "2e", 0.4118, 0.25, 0.8353], ["S", "2e", 0.1358, 0.25, 0.6916], ["S", "2e", 0.456, 0.25, 0.2873], ["S", "2e", 0.6896, 0.25, 0.0154]], "relaxed_in": "r²SCAN+rVV10", "starting_structure": "a measured one from the Crystallography Open Database"}, "values": {"electron_frohlich_coupling": 2.09, "electron_polaron_binding_meV": 60, "electron_polaron_mass_m_e": null, "hole_frohlich_coupling": 1.26, "hole_polaron_binding_meV": 37, "hole_polaron_mass_m_e": 0.53, "mean_longitudinal_polar_phonon_meV": 28}, "ground_state": {"method": "r²SCAN+rVV10", "program": "dft", "energy_above_hull_meV_per_atom": 0, "magnetic_order": "none"}, "notes_on_the_results": {"notes": ["ε∞ is 8.53 and ε₀ is 27.2, and 1/ε∞ − 1/ε₀, as a mean over directions, is 0.0801. The longitudinal polar modes that screen most lie between 12 and 42 meV. One mean stands for them only roughly.", "Electrons, at a point near k = (0.25, 0, 0.33): the conductivity mass is 1.0, and α uses ⟨√m⟩² = 1.3. Summed over the polar modes, α is 2.09, and with a mean phonon of 28 meV the length √(ħ/2mω) is 10.2 Å. The polaron is bound by 59.5 meV, and its mass is 1.9. With the band's anisotropy, the coupling adds to the polaron's mass, to first order, as α = 2.89 would in a round band. By direction and band, the masses run from about 0.45 to 26 or more, so one mass stands for them only roughly. The band is no ellipsoid, and by a rough estimate its warping could change the polaron's mass by over a fifth. So the polaron's mass counts as no value.", "Holes, at the zone-boundary point k = (0.5, 0, −0.5): the conductivity mass is 0.39, and α uses ⟨√m⟩² = 0.51. Summed over the polar modes, α is 1.26, and with a mean phonon of 29 meV the length √(ħ/2mω) is 16.0 Å. The polaron is bound by 37.4 meV, and its mass is 0.53. With the band's anisotropy, the coupling adds to the polaron's mass, to first order, as α = 1.74 would in a round band. By direction and band, the masses run from about 0.16 to 1.2 or more, so one mass stands for them only roughly.", "Each band within 0.12 eV of an edge is calculated out to 0.4 Å⁻¹ from it, and interpolated smoothly between the calculated directions. The conductivity mass is from the carriers' mean squared speed in those bands, by Boltzmann's weights. Their kT is set to two fifths of the phonons' energy, so that a parabolic band's current would be carried at that energy.", "For the coupling and the range of masses, a band is taken as a parabola in each direction, which understates α and the polaron's mass where it flattens further out. Where it doesn't reach the phonons' energy, the parabola is fitted where it comes nearest to that, and is rough. In the coupling, a split-off band counts by its Boltzmann factor at 300 K, or is left out if it's over 0.04 eV away and flat in some direction. A polaron's mass is the conductivity mass times the factor that Feynman's whole solution gives for the ellipsoid that best fits its band.", "With so narrow a calculated gap, ε∞ and a light band's mass can be far off, and the polarons' values with them."]}, "run_times": {"this_property": ["r²SCAN+rVV10 finite-difference Γ-point phonons with their ground state (12 atoms, 72 k-points): 78 s on 16 vCPUs (AMD EPYC).", "r²SCAN DFPT permittivity and Born charges with their ground state (12 atoms, 72 k-points, further k-points of its own for the field's response): 56 s on 16 vCPUs (AMD EPYC).", "r²SCAN+rVV10 single point with band energies, 2 runs (12 atoms, 30 k-points): 13 s (bands at 196 k-points) and 13 s (bands at 105 k-points) on 16 vCPUs (Intel Xeon).", "r²SCAN+rVV10 single point with band energies, 3 runs (12 atoms, 30 k-points): from 10 s to 11 s (both of those: bands at 10 k-points) on 4 vCPUs (Intel Xeon), summing to 32 s.", "r²SCAN+rVV10 single point with band energies (12 atoms, 30 k-points, bands at 197 k-points): 43 s on 4 vCPUs (Intel Xeon).", "Together these used 48 vCPU-minutes."]}}